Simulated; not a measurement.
{"formula": "Zr6P2S", "space_group": "C2/m", "property": "electric field gradients and quadrupole couplings", "method": {"name": "r²SCAN", "program": "dft", "known_error": "In our tests on 74 crystals, 83 quadrupole couplings of various elements lay typically 10% from the measured ones, and within 25% four times in five, though small ones can be far off."}, "notes": ["The gradients are for atoms at rest. Vzz is the tensor's principal value of largest size. A coupling is the size of eQVzz/h, for the isotope's tabulated quadrupole moment Q (Stone, IAEA, INDC(NDS)-0833, 2021). A site's number counts its element's sites in the structure's order."], "caution": "Some of these results are doubtful; see the notes after them.", "structure": {"cell": {"a": 11.503, "b": 3.587, "c": 8.482, "beta": 91.32}, "sites": [["Zr", "4i", 0.0669, 0, 0.7226], ["Zr", "4i", 0.3503, 0, 0.94], ["Zr", "4i", 0.3543, 0, 0.5633], ["P", "4i", 0.26, 0, 0.2559], ["S", "2a", 0, 0, 0]], "relaxed_in": "r²SCAN", "starting_structure": "a calculated one from the Alexandria database"}, "values": {"sites": {"Zr1": {"Vzz_1e21_V_per_m2": 4.76, "asymmetry": 0.27, "isotope": "91Zr", "quadrupole_coupling_size_MHz": 20.2, "highest_NQR_line_MHz": 5.99}, "Zr2": {"Vzz_1e21_V_per_m2": -1.98, "asymmetry": 0.81, "isotope": "91Zr", "quadrupole_coupling_size_MHz": 8.44, "highest_NQR_line_MHz": 2.3}, "Zr3": {"Vzz_1e21_V_per_m2": 2.69, "asymmetry": 0.47, "isotope": "91Zr", "quadrupole_coupling_size_MHz": 11.5, "highest_NQR_line_MHz": 3.31}, "P": {"Vzz_1e21_V_per_m2": -1.82, "asymmetry": 0.28}, "S": {"Vzz_1e21_V_per_m2": -1.89, "asymmetry": 0.6, "Vzz_axis": "at 36° to its shortest bond (to Zr)", "isotope": "33S", "quadrupole_coupling_size_MHz": 3.17, "highest_NQR_line_MHz": 1.68}}}, "ground_state": {"method": "r²SCAN", "program": "dft", "energy_above_hull_meV_per_atom": 51, "magnetic_order": "none"}, "notes_on_the_results": {"notes": ["By Löwdin's projections, S's p orbital along the axis of Vzz holds 1.52 electrons, and the two across it 1.49 each on average. These counts move charge from anions to cations, so they compare only between sites with like neighbours, and to about 0.03 electron. In our tests an imbalance of under 0.2 electron followed the gradient poorly.", "At Zr1, Zr2, Zr3 and P, a coarser mesh of k-points may change the gradient by up to a quarter, or by 0.04 × 10²¹ V/m² where it is small.", "Where the asymmetry is near 1, Vzz's sign and axis say little."]}, "run_times": {"this_property": ["r²SCAN single point with electric field gradients, 2 runs (9 atoms): 13 s (1,080 k-points) and 27 s (2,304 k-points) on 16 vCPUs (AMD EPYC).", "r²SCAN single point (9 atoms, 576 k-points): 11 s on 16 vCPUs (AMD EPYC).", "Together these used 14 vCPU-minutes."]}}